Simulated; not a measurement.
{"formula": "ScTi2P", "space_group": "Cmcm", "property": "magnetic ground state among collinear orders", "method": {"name": "r²SCAN", "program": "dft", "known_error": "On metals with no moment on V to Ni or in an f shell in our tests, it told rightly whether a magnet has a net moment or is an antiferromagnet in 4 of 7, gave moments to 7 of 18 that have no magnetic order, and made weak magnets' moments several times too large. Its competing phases and elements may have used any of our builds. Put on one zero, their energies agreed within 0.13 meV per atom in nine of ten, but about one magnetic run in fifty ended in another state."}, "notes": ["The moments are spins alone, and a site's is that within a sphere whose radius is about 0.4 of its atom's shortest bond.", "r²SCAN can give a metal moments that are too large, or that the real one lacks, and can choose the wrong order."], "caution": "Some of these results are doubtful; see the notes after them.", "values": {"magnetic_order": "ferromagnetic", "kind_of_order_is_decided_in_this_method": false, "net_moment_μB_per_formula_unit": 1.46, "magnetisation_T": 0.25, "site_moments_μB": {"Sc": 0.14, "Ti": 0.42}, "spin_polarisation_at_fermi_level_percent": -17, "list_of_orders": [{"order": "parallel spins", "energy_meV_per_magnetic_atom": 0}, {"order": "spins opposed in none of the Ti–Ti pairs at 2.84 Å and all at 2.98 Å", "energy_meV_per_magnetic_atom": 5.8}, {"order": "parallel spins (0.4 μB on only half of the Ti)", "energy_meV_per_magnetic_atom": 10.4}, {"order": "spins opposed in all of the Ti–Ti pairs at 2.84 Å, all at 2.98 Å and none of the Sc–Ti pairs at 3.04 Å (0.2 μB on Ti)", "energy_meV_per_magnetic_atom": 17.3}]}, "structure": {"cell": {"a": 3.541, "b": 9.958, "c": 7.751}, "sites": [["Sc", "4c", 0, 0.0572, 0.25], ["Ti", "8f", 0, 0.3549, 0.0479], ["P", "4c", 0, 0.7667, 0.25]], "relaxed_in": "r²SCAN", "starting_structure": "a calculated one from the Alexandria database"}, "ground_state": {"method": "r²SCAN", "program": "dft", "energy_above_hull_meV_per_atom": 51}, "notes_on_the_results": {"notes": ["By their coarse meshes of k-points, the list's energies can be several meV off.", "The polarisation is averaged over about 0.1 eV, and is negative since it favours the minority spin.", "The magnetic order is undecided, since the lowest states are too close to rank with confidence. One of them has opposed spins and no net moment, and the values are for another.", "This is the lowest state found from 14 collinear starts. The list's distances and energies, per Ti, are from rougher runs with fewer k-points, on the structure relaxed from parallel spins. With the two compared states relaxed and with the full k-points, the best other state lies 4.0 meV per Ti higher. The list leaves out further states, from +21 up."]}}